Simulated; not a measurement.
{"formula": "KCuO", "space_group": "I4/mmm", "property": "orbital make-up of the electronic states", "method": {"name": "r²SCAN, with Löwdin's projections of the states", "program": "our DFT code", "known_error": "In our tests on 61 crystals, our DFT code and VASP agreed within 0.05 eV on a centre and 1 point on a share nine times in ten, but another choice of orbitals often changes a share by 10 to 60% of itself, and typically moves a centre by 0.1 eV, or by 0.3 for an early metal's d and 0.7 for a metal's p."}, "notes": ["Our DFT code projects the states on free atoms' orbitals, made orthogonal by Löwdin's method, and our own script averages over energy, so counts and shares are approximate.", "A shell's centre is the mean energy of the middle 80% of its filled states, over all its element's atoms, and its marks are the means around their 10% and 90% points. Its count includes its share of the bonds, so a formally empty shell has one too.", "What a shell has below the lowest energy that is counted, as in the 2s bands of N, O and F, is left out, so its count can be short.", "Energies are from the valence-band top, and states are counted down to −12 eV, or −17 for K 3p. A shell may have gaps between its marks, so its centre is a mean and needn't be a level. Weight in a distant band can pull a mark far out, and the centre too.", "The shares of the highest filled and the lowest empty state are means over any states that are degenerate with them. Those within 0.3 eV can differ, since a flatter band nearby can outweigh that state.", "The remaining notes are on the crystal's structure and ground state.", "r²SCAN puts Cu's and Ag's filled d levels too high, so such a compound's gap is typically 0.8 to 1.5 eV too narrow, and can close."], "caution": "Some of these results are doubtful; see the notes after them.", "structure": {"cell": {"a": 9.247, "c": 5.486}, "sites": [["K", "8i", 0.3105, 0, 0], ["Cu", "8h", 0.3608, 0.3608, 0], ["O", "8j", 0.2218, 0.5, 0]], "relaxed_in": "r²SCAN", "starting_structure": "a calculated one from the Materials Project"}, "values": {"filled_shells": {"K 3p": {"electrons_per_atom": 6.0, "centre_eV": -13.71, "lower_mark_eV": -13.9, "upper_mark_eV": -13.5}, "Cu 3d": {"electrons_per_atom": 9.6, "centre_eV": -1.8, "lower_mark_eV": -4.0, "upper_mark_eV": -0.6}, "O 2p": {"electrons_per_atom": 5.2, "centre_eV": -3.42, "lower_mark_eV": -5.2, "upper_mark_eV": -0.6}}, "shares_within_0.3_eV_of_the_valence_band_top_percent": {"Cu 3d": 51, "O 2p": 46, "the rest": 4}, "shares_within_0.3_eV_of_the_conduction_band_bottom_percent": {"Cu 3d": 11, "O 2p": 9, "the rest": 80}, "shares_of_the_highest_filled_state_percent": {"O 2p": 50, "Cu 3d": 48, "the rest": 2}, "shares_of_the_lowest_empty_state_percent": {"Cu 3d": 18, "O 2p": 2, "the rest": 80}}, "ground_state": {"method": "r²SCAN", "program": "our DFT code", "energy_above_hull_meV_per_atom": 0, "magnetic_order": "none"}, "notes_on_the_results": {"notes": ["The highest energy at which K 3p holds most of the states is −13.48 eV, and the next band begins 8.20 eV above that.", "The rest of the states lies in shells that aren't named, such as most elements' outer s, or in no orbital, as between the atoms. At the conduction-band bottom it is so large that the named shells are a poor description. Most metals' empty p shells aren't projected on, so their neighbours' counts and shares take in part of that weight.", "The remaining notes are on the crystal's structure and ground state.", "The crystal's relaxation began in space group I-4m2 with 12 atoms in the primitive cell, and ended within 0.03 Å of the higher symmetry of space group I4/mmm."]}, "run_times": {"this_property": ["Our DFT code, r²SCAN single point with density of states (12 atoms, 6×6×6 k-mesh, 12×12×12 k-mesh for the density of states): 41 s on 16 vCPUs (AMD EPYC)."]}}